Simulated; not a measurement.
{"formula": "Sr2CdTeO6", "space_group": "P2_1/c", "property": "orbital make-up of the electronic states", "method": {"name": "r²SCAN, with Löwdin's projections of the states", "program": "our DFT code", "known_error": "In our tests on 61 crystals, our DFT code and VASP agreed within 0.05 eV on a centre and 1 point on a share nine times in ten, but another choice of orbitals often changes a share by 10 to 60% of itself, and typically moves a centre by 0.1 eV, or by 0.3 for an early metal's d and 0.7 for a metal's p."}, "notes": ["Our DFT code projects the states on free atoms' orbitals, made orthogonal by Löwdin's method, and our own script averages over energy, so counts and shares are approximate.", "A shell's centre is the mean energy of the middle 80% of its filled states, over all its element's atoms, and its marks are the means around their 10% and 90% points. Its count includes its share of the bonds, so a formally empty shell has one too.", "What a shell has below the lowest energy that is counted, as in the 2s bands of N, O and F, is left out, so its count can be short.", "In our tests against measurement (in arXiv:1505.05245 and arXiv:2007.11150), r²SCAN put the d states of Zn and Cd 1.6 to 3.2 eV too high.", "Energies are from the valence-band top, and states are counted down to −12 eV, or −17 for Cd 4d and Te 5s. A shell may have gaps between its marks, so its centre is a mean and needn't be a level. Weight in a distant band can pull a mark far out, and the centre too.", "The shares of the highest filled and the lowest empty state are means over any states that are degenerate with them. Those within 0.3 eV can differ, since a flatter band nearby can outweigh that state.", "The empty d shell of Sr is projected on for the shares, and not for the counts.", "The d shell of Sr is wide enough to take in part of the neighbours' states, so its weight in the filled states can be too high.", "These states are calculated without spin–orbit coupling, which would split Te 5p.", "The remaining notes are on the crystal's structure and ground state.", "The gap in r²SCAN is typically 20 to 30% too narrow, by our tests."], "caution": "Some of these results are doubtful; see the notes after them.", "structure": {"cell": {"a": 5.77, "b": 5.847, "c": 10.006, "beta": 125.3}, "sites": [["Sr", "4e", 0.2409, 0.0397, 0.7494], ["Cd", "2a", 0, 0, 0], ["Te", "2d", 0.5, 0, 0.5], ["O", "4e", 0.1927, 0.1903, 0.4613], ["O", "4e", 0.2685, 0.7318, 0.4544], ["O", "4e", 0.351, 0.0253, 0.2711]], "relaxed_in": "r²SCAN", "starting_structure": "a calculated one from the Open Quantum Materials Database"}, "values": {"filled_shells": {"Cd 4d": {"electrons_per_atom": 9.9, "centre_eV": -6.25, "lower_mark_eV": -6.8, "upper_mark_eV": -4.2}, "Te 5s": {"electrons_per_atom": 0.7, "centre_eV": -9.03, "lower_mark_eV": -9.7, "upper_mark_eV": -7.0}, "Te 5p": {"electrons_per_atom": 1.2, "centre_eV": -4.8, "lower_mark_eV": -6.5, "upper_mark_eV": -3.1}, "O 2p": {"electrons_per_atom": 5.2, "centre_eV": -1.77, "lower_mark_eV": -5.2, "upper_mark_eV": -0.3}}, "shares_within_0.3_eV_of_the_valence_band_top_percent": {"O 2p": 93, "Cd 4d": 3, "Sr 4d": 2, "the rest": 2}, "shares_within_0.3_eV_of_the_conduction_band_bottom_percent": {"O 2p": 28, "Te 5s": 17, "Sr 4d": 1, "the rest": 54}, "shares_of_the_highest_filled_state_percent": {"O 2p": 94, "Cd 4d": 3, "Sr 4d": 1, "the rest": 2}, "shares_of_the_lowest_empty_state_percent": {"O 2p": 26, "Te 5s": 16, "the rest": 57}}, "ground_state": {"method": "r²SCAN", "program": "our DFT code", "energy_above_hull_meV_per_atom": 0, "magnetic_order": "none"}, "notes_on_the_results": {"notes": ["The rest of the states lies in shells that aren't named, such as most elements' outer s, or in no orbital, as between the atoms. At the conduction-band bottom it is so large that the named shells are a poor description. Most metals' empty p shells aren't projected on, so their neighbours' counts and shares take in part of that weight."]}, "run_times": {"this_property": ["Our DFT code, r²SCAN single point with density of states, 2 runs (20 atoms, 75 k-points, 700-point k-mesh for the density of states): 34 to 36 s each on 16 vCPUs (AMD EPYC).", "Of these, the runs added for the analysis of the shells (methods run: r²SCAN) used 9.6 vCPU-minutes.", "Of these, the runs added for the analysis of the band edges (methods run: r²SCAN) used 9.1 vCPU-minutes.", "A calculation may also rest on runs that weren't added for it."]}}